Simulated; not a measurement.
{"formula": "KTmSe2", "space_group": "R-3m", "property": "effective masses", "method": {"name": "r²SCAN+rVV10 without spin–orbit coupling or phonons, as the bare bands' conductivity masses, averaged over each edge's carriers at 300 K", "program": "Our DFT code and BoltzTraP2 26.3.1", "known_error": "We have no test with 4f electrons in the core, and in our tests against HSE06 with spin–orbit coupling, r²SCAN's mean masses were 8% off for the electrons of 12 semiconductors and 13% off for the holes of nine, which were mostly too light."}, "notes": ["A carrier's mass is the harmonic mean over directions.", "The distance to the next band is the least at one k-point, among the states within 0.1 eV of the edge.", "Real 4f levels, which are left out, can lie within the gap, and then take the place of a band edge.", "Spin–orbit coupling splits a degenerate valence top, and can make the holes' density-of-states mass lighter.", "Coordinates of k are in the reciprocal axes of the conventional cell.", "The remaining notes are on the crystal's structure and ground state.", "Tm is calculated as trivalent, with its 4f electrons held in the core, so their moment and levels are left out. Its PAW file is pslibrary's, regenerated with an added f projector that was set by agreement with VASP.", "Tm's empty 4f level may really lie below the conduction band, and narrow the gap.", "The gap in r²SCAN+rVV10 is usually too narrow, unless a real 4f level lies inside it."], "structure": {"cell": {"a": 4.112, "c": 22.631}, "sites": [["K", "3a", 0, 0, 0], ["Tm", "3b", 0, 0, 0.5], ["Se", "6c", 0, 0, 0.235]], "relaxed_in": "r²SCAN+rVV10", "starting_structure": "a calculated one from the Alexandria database"}, "values": {"electron_mass_mₑ": 0.5, "electron_masses_by_direction_mₑ": {"in the ab plane": 0.44, "along c": 0.7}, "electron_density_of_states_mass_mₑ": 1.3, "effective_density_of_conduction_states_at_300_K_per_cm3": 3.9e+19, "conduction_bottom_at": "zone-boundary point k = (0, 0.5, 1)", "distance_to_the_next_conduction_band_eV": 2.39, "hole_mass_mₑ": 0.67, "hole_masses_by_direction_mₑ": {"in the ab plane": 0.48, "along c": 3.1}, "hole_density_of_states_mass_mₑ": 1.3, "effective_density_of_valence_states_at_300_K_per_cm3": 3.9e+19, "valence_top_at": "Γ", "distance_to_the_next_valence_band_eV": 0.0}, "ground_state": {"method": "r²SCAN+rVV10", "program": "our DFT code", "energy_above_hull_meV_per_atom": 0, "magnetic_order_without_4f_moments": "none"}, "notes_on_the_results": {"notes": ["Two bands meet at the valence top, to within 5 meV."]}, "run_times": {"this_property": ["Our DFT code, r²SCAN+rVV10 single point with band energies, 6 runs (4 atoms, 100 k-points): from 13 s (bands at 58 k-points) to 18 s (bands at 320 k-points) on 4 vCPUs (Intel Xeon), summing to 97 s.", "BoltzTraP2, band interpolation and Boltzmann transport (4 atoms, 4 bands, 678 irreducible k-points): 55 s on 4 vCPUs (AMD EPYC).", "Together these used 10 vCPU-minutes."]}}